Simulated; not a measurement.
{"formula": "K4Er3ScO8", "space_group": "R-3m", "property": "point defect", "of": {"defect": "O vacancy", "site": ["O", "18h", 0.1617, 0.8383, 0.5607]}, "method": {"name": "HSE06 supercell at one k-point, with the atoms held where r²SCAN left them after a search in PBEsol, and corrected for its size", "program": "VASP 6.6.1, with our DFT code for the band gap and the permittivities, and pydefect 0.10.1 for the correction", "known_error": "Seven anion vacancies' levels were 0.5 eV from measured ones on average."}, "notes": ["The remaining notes are on the crystal's structure and ground state.", "Er is calculated as trivalent, with its 4f electrons held in the core, so their moment and levels are left out. Its PAW file is pslibrary's, regenerated with an added f projector that was set by agreement with VASP.", "The gap in r²SCAN is usually too narrow, but the 4f levels that are left out, above all Pr's and Tb's, can really lie inside a wide gap, and make the real one narrower still."], "caution": "Some of these results are doubtful; see the notes after them.", "values": {"host_band_gap_eV": 5.5, "stable_charges": [2, 1, 0], "further_charges_may_be_stable": true, "transition_levels": [{"charges": "+2/+1", "above_valence_band_eV": 2.74, "below_conduction_band_eV": 2.76}, {"charges": "+1/0", "above_valence_band_eV": 4.2, "below_conduction_band_eV": 1.3}]}, "structure": {"cell": {"a": 6.724, "c": 18.493}, "sites": [["K", "3a", 0, 0, 0], ["K", "9e", 0.5, 0, 0], ["Er", "9d", 0.5, 0, 0.5], ["Sc", "3b", 0, 0, 0.5], ["O", "6c", 0, 0, 0.2285], ["O", "18h", 0.1617, 0.8383, 0.5607]], "relaxed_in": "r²SCAN", "starting_structure": "a calculated one from the Alexandria database"}, "ground_state": {"method": "r²SCAN", "program": "our DFT code", "energy_above_hull_meV_per_atom": 11, "magnetic_order_without_4f_moments": "none"}, "notes_on_the_results": {"notes": ["Charges from +2 to 0 were calculated, in a supercell of 64 atoms whose images lie 9.9 Å apart. There, at one mean-value k-point, away from Γ, VASP relaxed six defect structures with PBEsol, and then, with r²SCAN, the best at each charge that the defect held. A relaxation stops, often at its first step in the second functional, once it is predicted to gain under 4 meV more in the first or 8 meV in the second, and that gain is counted. One that runs out of steps may have up to 50 meV left. The size correction (after Kumagai and Oba) uses a static permittivity of 8.7 to 18.5 by axis. Of two sites it is on the one that is lowest at a charge of +2, by 0.43 eV in PBEsol. Its other charges were started only there, and on another site its levels may differ.", "VASP then ran HSE06 on three of the defect's structures and on the perfect cell, with the atoms held. Those are the states that were stable in r²SCAN or might become so, and the hybrid hasn't tested any other charge. The valence-band top is the perfect cell's highest level, moved by r²SCAN's step from its k-point to the true top, and the gap of 5.5 eV is HSE06's by our DFT code. The 4f electrons of Er are held in the core, so any band edge, level or trapping that they would bring is left out.", "As the Fermi level rises through the gap, the defect's charge goes from +2 to +1, then 0. (+2/+1) lies 2.74 eV above the valence-band top and 2.76 eV below the conduction-band bottom. (+1/0) lies 4.20 eV above the valence-band top and 1.30 eV below the conduction-band bottom. No negative state was found to be stable in the gap.", "Counting from the valence-band top, the study from r²SCAN's energies, in the same gap, has (+2/+1) at 2.70 eV; (+1/0) at 4.21 eV.", "At a charge of +2, its nearest Sc (at first 2.19 Å away) moves about 0.25 Å outwards, and its 2 nearest Er (at first 2.27 Å away) move about 0.25 Å outwards. At a charge of +1, with one unpaired electron and 84% of the atoms' spin on two Er, three K and one Sc, its nearest Sc (at first 2.19 Å away) moves about 0.2 Å outwards, and its 2 nearest Er (at first 2.27 Å away) move about 0.15 Å outwards. At a charge of 0, its nearest Sc (at first 2.19 Å away) moves about 0.05 Å outwards, and its 2 nearest Er (at first 2.27 Å away) move by under 0.05 Å on average.", "No run was made at a negative charge, since the search stops where PBEsol shows no level of the defect's own for more electrons, so such a state isn't ruled out.", "HSE06 often makes so wide a gap too narrow, by a few tenths of an eV or, in the widest, by over 2 eV, so levels may lie further from one edge or both than is given, and one just inside the true gap may be missed."]}, "run_times": {"this_property": ["Our DFT code, r²SCAN single point (16 atoms, 50 k-points): 3 s on 4 vCPUs (AMD EPYC).", "Our DFT code, HSE06 single point with band energies (16 atoms, 25 k-points, bands at 1 k-point): 52 s on 16 vCPUs (Intel Xeon).", "Our DFT code, r²SCAN single point with band energies (16 atoms, 108 k-points, bands at 4 k-points): 19 s on 4 vCPUs (Intel Xeon).", "Our DFT code, r²SCAN DFPT Γ-point phonons, permittivity and Born charges with their ground state (16 atoms, 50 k-points, 72-point k-mesh for the field's response in a reduced basis): 8.0 min on 16 vCPUs (Intel Xeon).", "pydefect, finite-size charge corrections, 8 runs: 2 to 3 s each on 4 vCPUs (AMD EPYC), summing to 22 s.", "Its runs, timed or not, include those on the perfect crystal, and the semilocal search for the defect's structures."]}}